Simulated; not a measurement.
{"material": "amorphous SiO₂/largely crystalline HfO₂ with an oxide layer of 50% Al and 50% Dy, at 3.6×10¹⁴ cations/cm²", "family": "thinner and thicker dipole layers between amorphous silica and largely crystalline hafnia", "design": {"dopant": "Al", "codopant": "Dy", "share": 50, "cations": 4}, "added_cations_1e14_per_cm2": {"Al": 1.81, "Dy": 1.81}, "method": "Learned potentials made this structure. NEP89 quenched the two films, and PET-MAD relaxed them, and then, with every mass set to 25 u, melted the middle of the stack at 5000 K, held it at 3200 K for 4.5 ps, cooled it to 1400 K in 9 ps and then to 100 K, and relaxed it. r²SCAN in our DFT code at 500 eV (PAW, Γ point, dipole correction) then relaxed it for up to 12 steps, towards 0.12 eV/Å. Atoms tagged 0 stayed where the potentials put them, and those tagged 2 moved as one body. The undoped stacks' and crystalline oxides' values were calculated beforehand in our DFT code, with the same PAW files. A threshold shift is the vacuum step of a blank, which is the same stack with a layer of HfO₂, less this stack's. The learned potential is poor for open 4f shells, so it melted Y in place of Dy, and only the DFT relaxation tells the two apart. There Dy is trivalent, with its 4f electrons held in the core, so their levels are left out of the gap. The blank's layer has as many cations as this one. What HSE06 adds to the blank is taken from a blank with eight. No cell was tested for whether bonds still join the silica to the hafnia.", "check_against_measurements": "At this dose the method failed its check. With La, Al and Y, mean shifts from the blank were 0.165 V off, where predicting no shift gives 0.166, though the three came out in the measured order. From the stack with no layer, which wasn't the check's zero, they were 0.05 V off. The measured values were interpolated or scaled from other doses, and the other elements and quantities are unchecked at this one. Measured with Al alone, in other stacks: +40 mV for each 10¹⁴/cm² (Suarez-Segovia et al., IEEE Electron Device Letters), and +0.12 V for 0.56 nm of its oxide (Zheng et al., IEEE Transactions on Electron Devices, 2022). Measured with Dy alone, in other stacks: about −0.25 V from a 1 nm cap, of which an unknown share reached the interface (Van Elshocht et al., Journal of Vacuum Science and Technology B 27, 209, 2009).", "limits": "There is no silicon channel, gate metal or fixed charge, and the layer was put at the interface by hand. The potentials have no explicit long-range electrostatics. PET-MAD's energies favour large dipoles more than r²SCAN's do, so it probably exaggerates differences between layers. The slab's free faces can set its gap. The melt's height is fixed by an assumed volume for each oxide, which the added thickness mostly repeats.", "note": "This is one small glass. Its step scatters from glass to glass by 0.6 to 1.2 V, depending on the layer, so only the mean of many is a prediction. A state's shares are as our DFT code divides it among the atoms, and another division would give other shares.", "caution": "Some of these results are doubtful; see the notes after them.", "zero_of_the_shifts": "The blank only adds HfO₂ to HfO₂, which should shift nothing, yet its vacuum step lies 0.21 ± 0.05 V from that of the stack with no layer, for an unknown cause. So the zero of these shifts is unsure by about that much, and those from the blank were mostly more negative than the measured ones. This layer's mean shift is negative from the blank and positive from the stack with no layer, so the calculation doesn't show which way it moves a threshold.", "threshold_shift_of_all_cells_V": {"mean": -0.112, "standard_error": 0.088, "cells": 124, "mean_from_the_stack_with_no_layer": 0.103}, "r2SCAN": {"vacuum_step_hafnia_less_silica_eV": -0.494, "slab_gap_eV": 4.022, "highest_filled_state_shares": {"O": 0.95, "Si": 0.01, "Hf": 0.04, "Dy": 0.0, "Al": 0.0}, "lowest_empty_state_shares": {"O": 0.45, "Si": 0.04, "Hf": 0.48, "Dy": 0.02, "Al": 0.01}, "threshold_shift_V": -0.861, "largest_force_left_eV_per_angstrom": 0.1, "dopants": {"Al": {"effective_coordination_number": 3.9, "oxygen_bond_angstrom": 1.735, "share_of_its_oxygens_on_Si": 0.75, "share_of_its_oxygens_on_Hf": 0.38}, "Dy": {"effective_coordination_number": 5.31, "oxygen_bond_angstrom": 2.237, "share_of_its_oxygens_on_Si": 0.64, "share_of_its_oxygens_on_Hf": 0.82}}, "Si_O_Si_bridges": 37, "oxygens_on_one_Si": 23, "O_O_bonds": 0}, "structure_from_the_learned_potentials": {"cell_angstrom": [10.5, 10.5, 28.0], "elements": "O O O O O O Si Si O Si Si O Si Si O O O Si O O O O O Si O Si O O O O O O Si O O Si Si Si O Si O O O O Si O O O Si O O Si Si Si O Si O O O Si O Si O O O Si O O O Si O O O Hf O Hf O O Hf O O O O O Hf Hf O O O O O O Hf O Hf O O O O Hf O O O O O O Hf Hf Hf Hf O O Hf O O O Hf Hf O O O Hf O O O Hf Hf Hf O Hf O O O Hf Hf O O Hf O O O O O Hf O Dy Al O O Al O O Dy O", "tags": "0100101101011100000011111000011001011101100101010000111000100011111111112112211222121222121121121111222111121211222221222121222221211211121121111111111111", "positions_angstrom": [[6.141, 8.973, 7.558], [5.148, 2.915, 18.638], [9.391, 1.949, 9.318], [10.166, 5.298, 6.512], [0.807, 7.711, 10.114], [6.963, 2.756, 8.67], [8.339, 3.194, 9.428], [1.572, 0.773, 18.846], [1.742, 6.793, 5.74], [4.349, 8.643, 10.726], [8.683, 5.002, 7.118], [9.119, 0.406, 11.431], [0.464, 2.928, 14.141], [5.182, 8.471, 13.587], [5.403, 3.307, 6.712], [3.148, 7.397, 7.916], [1.824, 9.548, 8.241], [3.17, 6.574, 6.512], [3.683, 3.306, 8.69], [4.172, 9.455, 9.307], [8.29, 1.907, 13.455], [0.295, 1.413, 13.425], [9.838, 5.244, 11.196], [3.309, 3.667, 10.269], [4.936, 7.226, 10.347], [0.199, 6.823, 6.262], [8.494, 9.266, 6.834], [4.538, 7.1, 5.783], [6.724, 8.22, 5.262], [3.406, 2.504, 11.405], [0.821, 3.871, 12.881], [7.877, 6.436, 6.896], [0.592, 8.653, 8.828], [1.758, 4.2, 10.376], [10.077, 9.801, 9.311], [9.053, 0.425, 9.807], [1.456, 7.693, 11.575], [1.438, 6.297, 15.537], [7.638, 0.006, 9.072], [8.318, 5.61, 11.73], [4.31, 3.96, 13.719], [3.407, 5.007, 6.763], [8.854, 4.558, 8.691], [1.676, 6.178, 12.01], [5.357, 8.448, 6.201], [3.617, 1.475, 13.697], [4.016, 9.436, 6.543], [5.349, 6.854, 13.506], [8.147, 7.855, 6.052], [7.968, 3.675, 6.432], [6.979, 1.038, 6.724], [7.304, 10.127, 7.545], [4.336, 2.648, 12.787], [5.503, 5.743, 10.159], [10.402, 5.126, 19.098], [4.506, 4.257, 7.679], [0.11, 7.644, 7.664], [5.345, 5.358, 8.592], [7.864, 4.708, 13.07], [3.329, 9.028, 7.991], [9.567, 7.525, 5.284], [6.842, 2.643, 7.06], [8.051, 3.399, 10.973], [1.623, 2.822, 15.275], [5.118, 9.21, 12.048], [9.288, 0.763, 13.025], [4.437, 4.724, 10.841], [3.884, 1.878, 16.714], [7.031, 5.765, 10.721], [0.862, 4.833, 11.587], [2.829, 8.579, 11.4], [2.774, 5.921, 14.77], [10.304, 3.566, 22.736], [5.141, 0.838, 18.381], [1.384, 5.342, 16.911], [10.302, 10.256, 21.21], [5.052, 9.138, 20.923], [6.75, 5.069, 18.963], [4.974, 6.466, 18.247], [5.052, 6.416, 20.724], [5.053, 3.886, 20.914], [6.8, 3.567, 22.733], [8.694, 2.682, 18.043], [8.552, 9.141, 20.918], [6.701, 8.707, 16.372], [6.802, 5.005, 21.204], [10.304, 6.372, 22.676], [10.3, 1.123, 22.687], [8.264, 9.802, 16.936], [1.551, 9.136, 20.919], [8.126, 7.249, 15.281], [2.197, 0.033, 15.277], [1.551, 7.664, 22.307], [0.012, 6.3, 14.693], [4.715, 5.53, 14.881], [8.553, 3.891, 20.922], [6.704, 4.402, 15.582], [5.828, 2.352, 12.364], [10.205, 7.62, 18.498], [2.979, 9.116, 16.577], [5.06, 1.165, 20.726], [8.552, 6.418, 20.721], [3.299, 8.812, 22.738], [3.271, 7.629, 18.265], [6.709, 1.57, 17.252], [8.592, 7.082, 12.414], [6.881, 3.572, 17.502], [1.552, 2.417, 22.312], [8.59, 6.495, 18.629], [5.051, 7.665, 22.31], [3.215, 5.155, 19.09], [4.549, 4.83, 16.928], [10.304, 5.003, 21.204], [3.303, 6.369, 22.68], [1.556, 6.413, 20.722], [10.3, 8.813, 22.734], [3.302, 10.25, 21.209], [8.45, 5.236, 15.08], [6.801, 6.373, 22.678], [6.802, 8.814, 22.736], [8.553, 1.171, 20.726], [9.449, 7.994, 13.886], [1.554, 3.884, 20.918], [3.733, 8.808, 14.285], [3.303, 3.564, 22.735], [3.303, 5.002, 21.205], [8.551, 7.668, 22.306], [5.054, 2.419, 22.308], [3.305, 1.122, 22.679], [8.426, 0.664, 18.337], [1.548, 1.164, 20.729], [6.885, 7.518, 18.17], [5.188, 7.13, 16.309], [6.802, 10.256, 21.211], [3.442, 3.477, 17.914], [10.404, 0.404, 19.084], [6.344, 9.152, 14.453], [8.552, 2.418, 22.313], [4.95, 9.724, 17.065], [3.247, 0.505, 19.204], [6.806, 1.124, 22.687], [9.782, 3.602, 15.067], [1.73, 10.091, 17.698], [1.422, 6.658, 18.59], [6.766, 10.391, 19.162], [2.409, 10.131, 13.222], [7.382, 3.005, 12.52], [8.695, 5.135, 17.083], [9.182, 9.911, 13.873], [2.907, 1.624, 15.328], [0.739, 8.521, 12.774], [1.618, 2.361, 18.257], [10.481, 3.642, 17.376], [1.528, 7.749, 16.237]]}, "structure_after_r2SCAN": {"cell_angstrom": [10.5, 10.5, 28.0], "elements": "O O O O O O Si Si O Si Si O Si Si O O O Si O O O O O Si O Si O O O O O O Si O O Si Si Si O Si O O O O Si O O O Si O O Si Si Si O Si O O O Si O Si O O O Si O O O Si O O O Hf O Hf O O Hf O O O O O Hf Hf O O O O O O Hf O Hf O O O O Hf O O O O O O Hf Hf Hf Hf O O Hf O O O Hf Hf O O O Hf O O O Hf Hf Hf O Hf O O O Hf Hf O O Hf O O O O O Hf O Dy Al O O Al O O Dy O", "tags": "0100101101011100000011111000011001011101100101010000111000100011111111112112211222121222121121121111222111121211222221222121222221211211121121111111111111", "positions_angstrom": [[6.141, 8.973, 7.558], [4.98, 2.933, 18.476], [9.391, 1.949, 9.318], [10.166, 5.298, 6.512], [0.787, 7.687, 10.089], [6.963, 2.756, 8.67], [8.338, 3.191, 9.422], [1.41, 0.767, 18.667], [1.742, 6.793, 5.74], [4.323, 8.645, 10.712], [8.683, 5.002, 7.118], [9.061, 0.4, 11.417], [0.38, 2.954, 14.054], [5.092, 8.502, 13.514], [5.403, 3.307, 6.712], [3.148, 7.397, 7.916], [1.824, 9.548, 8.241], [3.17, 6.574, 6.512], [3.683, 3.306, 8.69], [4.172, 9.455, 9.307], [8.171, 1.904, 13.428], [0.196, 1.44, 13.358], [9.786, 5.28, 11.151], [3.25, 3.692, 10.236], [4.908, 7.236, 10.325], [0.199, 6.823, 6.262], [8.494, 9.266, 6.834], [4.538, 7.1, 5.783], [6.724, 8.22, 5.262], [3.326, 2.51, 11.339], [0.76, 3.855, 12.779], [7.877, 6.436, 6.896], [0.592, 8.653, 8.828], [1.699, 4.232, 10.293], [10.077, 9.801, 9.311], [9.046, 0.424, 9.803], [1.428, 7.673, 11.554], [1.328, 6.286, 15.396], [7.638, 0.006, 9.072], [8.27, 5.645, 11.687], [4.216, 3.944, 13.632], [3.407, 5.007, 6.763], [8.854, 4.558, 8.691], [1.65, 6.16, 11.978], [5.357, 8.448, 6.201], [3.554, 1.449, 13.598], [4.016, 9.436, 6.543], [5.251, 6.89, 13.385], [8.147, 7.855, 6.052], [7.968, 3.675, 6.432], [6.979, 1.038, 6.724], [7.304, 10.127, 7.545], [4.267, 2.634, 12.709], [5.456, 5.751, 10.156], [10.238, 5.128, 18.929], [4.506, 4.257, 7.679], [0.11, 7.644, 7.664], [5.345, 5.358, 8.592], [7.789, 4.725, 12.996], [3.329, 9.028, 7.991], [9.567, 7.525, 5.284], [6.842, 2.643, 7.06], [8.039, 3.383, 10.956], [1.551, 2.842, 15.167], [5.076, 9.26, 12.0], [9.192, 0.779, 13.006], [4.355, 4.761, 10.823], [3.767, 1.858, 16.582], [6.988, 5.756, 10.68], [0.808, 4.848, 11.519], [2.797, 8.557, 11.364], [2.679, 5.93, 14.651], [10.129, 3.564, 22.56], [4.978, 0.859, 18.233], [1.244, 5.341, 16.763], [10.128, 10.254, 21.034], [4.878, 9.136, 20.747], [6.585, 5.063, 18.798], [4.83, 6.454, 18.106], [4.877, 6.414, 20.548], [4.878, 3.884, 20.738], [6.626, 3.565, 22.557], [8.529, 2.696, 17.888], [8.378, 9.139, 20.741], [6.566, 8.743, 16.3], [6.628, 5.003, 21.028], [10.13, 6.37, 22.499], [10.126, 1.121, 22.511], [8.153, 9.815, 16.801], [1.377, 9.134, 20.742], [8.04, 7.268, 15.208], [2.059, 0.044, 15.144], [1.377, 7.662, 22.131], [-0.094, 6.272, 14.551], [4.623, 5.544, 14.754], [8.379, 3.889, 20.745], [6.57, 4.432, 15.428], [5.757, 2.369, 12.253], [10.047, 7.614, 18.32], [2.849, 9.102, 16.433], [4.886, 1.163, 20.55], [8.378, 6.417, 20.545], [3.125, 8.81, 22.561], [3.118, 7.611, 18.094], [6.549, 1.577, 17.093], [8.527, 7.121, 12.357], [6.719, 3.572, 17.335], [1.378, 2.415, 22.136], [8.445, 6.489, 18.473], [4.877, 7.663, 22.134], [3.057, 5.143, 18.921], [4.406, 4.832, 16.768], [10.13, 5.001, 21.028], [3.128, 6.368, 22.503], [1.382, 6.412, 20.545], [10.126, 8.812, 22.558], [3.128, 10.248, 21.033], [8.342, 5.27, 14.98], [6.627, 6.371, 22.502], [6.628, 8.812, 22.56], [8.379, 1.169, 20.55], [9.376, 8.02, 13.846], [1.38, 3.882, 20.741], [3.63, 8.836, 14.184], [3.129, 3.562, 22.558], [3.129, 5.0, 21.028], [8.377, 7.667, 22.13], [4.879, 2.417, 22.132], [3.13, 1.12, 22.502], [8.261, 0.685, 18.189], [1.374, 1.162, 20.553], [6.736, 7.515, 18.053], [5.069, 7.138, 16.176], [6.628, 10.255, 21.035], [3.286, 3.486, 17.733], [10.243, 0.419, 18.902], [6.253, 9.174, 14.38], [8.378, 2.416, 22.137], [4.799, 9.726, 16.933], [3.083, 0.515, 19.034], [6.632, 1.122, 22.51], [9.69, 3.623, 14.96], [1.579, 10.061, 17.546], [1.266, 6.663, 18.433], [6.598, 10.385, 18.987], [2.298, 10.154, 13.109], [7.305, 3.02, 12.474], [8.543, 5.113, 16.953], [9.114, 9.93, 13.854], [2.802, 1.615, 15.203], [0.683, 8.512, 12.722], [1.468, 2.348, 18.075], [10.334, 3.629, 17.25], [1.378, 7.758, 16.055]]}, "notes_on_the_results": {"known_limit": "Where our DFT code holds a lanthanide's 4f shell in the core, it uses pslibrary's PAW files with an added f projector. That projector was set by agreement with VASP, so a repeat in VASP isn't wholly independent. "}, "run_times": ["melt and quench of 2 cells with the learned potential PET-MAD, 64 runs (154 atoms): 1,965 to 4,939 s each on 4 vCPUs (AMD EPYC, Intel Xeon).", "r²SCAN relaxation in our DFT code, 126 runs (154 atoms): 100 to 594 s each on 16 vCPUs (AMD EPYC, Intel Xeon).", "HSE06 single point in our DFT code, 4 runs (154 atoms): 413 to 609 s each on 16 vCPUs (AMD EPYC)."]}